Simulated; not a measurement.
{"formula": "Cu6Sn5", "space_group": "C2/c", "property": "surface energy and work function", "of": {"face": "(1 0 2)", "termination": "Sn, with Cu6Sn3 at 0.21 Å beneath it as cut"}, "method": {"name": "r²SCAN on a slab", "program": "dft", "known_error": "In our r²SCAN tests, work functions were 0.2 eV too low on average and up to 0.7 (37 faces of 16 crystals), and five elements' mean surface energies within 21% of measurement; compounds' are untested."}, "notes": ["The surface stress is rough: in our test on one face of a metal, it went from 0.8 to 1.9 N/m with the mesh and the thickness.", "The slab is bare and stoichiometric. A learned potential (PET-OMat) chose its cut and starting positions, from which r²SCAN relaxed it. A reconstruction may have been missed, and no other thickness was tried.", "The values leave out spin–orbit coupling.", "The remaining notes are on the crystal's structure and ground state.", "r²SCAN puts grey tin, the reference for Sn, about 0.1 eV per atom too far below white tin, the metal (against the real difference in Mehl et al., arXiv:2010.07168). So a metal's formation energy can be about 0.1 eV too high for each Sn atom, as our fit to measured intermetallics also finds, with a wide scatter. That changes its energy above the hull only where elemental Sn is a competing phase."], "values": {"surface_energy_J_per_m2": 0.81, "work_function_eV": 4.46, "tensile_surface_stress_averaged_over_directions_N_per_m": 1.2, "outer_atoms_move_out_from_slab_middle_A": {"Sn": 0.0}}, "structure": {"cell": {"a": 10.985, "b": 7.276, "c": 9.831, "beta": 98.58}, "sites": [["Cu", "4a", 0, 0, 0], ["Cu", "4e", 0, 0.1613, 0.25], ["Cu", "8f", 0.1013, 0.4749, 0.2034], ["Cu", "8f", 0.1938, 0.0047, 0.8914], ["Sn", "4e", 0, 0.801, 0.25], ["Sn", "8f", 0.1081, 0.3373, 0.4706], ["Sn", "8f", 0.2137, 0.1556, 0.1429]], "relaxed_in": "r²SCAN", "starting_structure": "a measured one from the Crystallography Open Database", "slab": {"atoms": 110, "thickness_A": 10.5, "surface_cell": {"a": 7.28, "b": 25.37, "gamma": 90.0}}}, "ground_state": {"method": "r²SCAN", "program": "dft", "energy_above_hull_meV_per_atom": 19, "magnetic_order": "none"}, "notes_on_the_results": {"notes": ["The cut breaks 23.8 Cu–Sn (2.64 to 2.85 Å), 6.5 Sn–Sn (3.31 to 3.34 Å) and 4.3 Cu–Cu (2.65 to 2.72 Å) bonds per nm², for the two new faces together."]}, "run_times": {"this_property": ["The learned potential PET-OMat, first guess at the structure, which DFT may not use (22 atoms): 9 s on 4 vCPUs (AMD EPYC).", "The learned potential PET-OMat, screening and relaxations of candidate slabs, 4 runs (at most 112 atoms): from 59 s (1 face) to 7.0 min (17 faces) on 16 vCPUs (AMD EPYC), summing to 11 min.", "r²SCAN relaxation in a fixed cell, 3 runs (110 atoms, cell with vacuum): from 91 min (8 k-points, 6 steps) to 2.6 h (9 k-points, 7 steps) on 16 vCPUs, summing to 6.4 h.", "r²SCAN single point, 3 runs (110 atoms, cell with vacuum): from 6.1 min (24 k-points) to 19 min (20 k-points) on 32 vCPUs, summing to 45 min.", "r²SCAN single point, 3 runs (22 atoms): from 3.2 min (620 k-points) to 20 min (576 k-points) on 16 vCPUs, summing to 32 min.", "Together these used 138 vCPU-hours.", "These runs were for 3 cuts of its faces together."]}}